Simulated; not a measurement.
{"formula": "Ag3SiF7", "space_group": "Cm", "property": "band gap under pressure", "method": {"name": "r²SCAN, from cells of slightly less and more volume with the shape and atoms relaxed, at 0 K", "program": "our DFT code", "known_error": "In our tests of r²SCAN on nine mostly stiff crystals without moments, the gap's dE/d ln V was on average 1.0 eV from the measured one and its dE/dP 7 meV per GPa, though a soft crystal's error per GPa can be many times that."}, "notes": ["The remaining notes are on the crystal's structure and ground state.", "r²SCAN puts Cu's and Ag's filled d levels too high, so such a compound's gap is typically 1 to 2 eV too narrow, and can close."], "caution": "The crystal's structure or ground state is in some doubt; see the notes after the results.", "values": {"gap_slope_with_pressure_meV_per_GPa": 62.9, "gap_slope_with_log_volume_eV": -2.2, "least_direct_gap_slope_with_log_volume_eV": -2.02, "hydrostatic_bulk_modulus_GPa": 35.1}, "structure": {"cell": {"a": 7.152, "b": 7.198, "c": 5.945, "beta": 111.52}, "sites": [["Ag", "2a", 0, 0, 0], ["Ag", "4b", 0.0599, 0.2254, 0.4437], ["Si", "2a", 0.5027, 0, 0.9668], ["F", "2a", -0.0767, 0, 0.5881], ["F", "2a", 0.3993, 0, 0.1877], ["F", "2a", 0.6093, 0, 0.7573], ["F", "4b", 0.168, 0.3337, 0.1284], ["F", "4b", 0.3427, 0.1677, 0.8193]], "relaxed_in": "r²SCAN", "starting_structure": "a calculated one from the Alexandria database"}, "ground_state": {"method": "r²SCAN", "program": "our DFT code", "energy_above_hull_meV_per_atom": 26, "band_gap_eV": 1.68, "magnetic_order": "none"}, "repeats": [{"of": "a calculation under pressure", "report": ["This is VASP's calculation of the response to pressure, in r²SCAN, after the crystal was relaxed again.", "Under pressure: with 2% less and more volume (steps of 0.02 in ln V), and the shape and atoms relaxed, the pressure changes by +0.78 and −0.65 GPa, which is a bulk modulus of 35.8 GPa.", "The r²SCAN gap changes by +47 meV when squeezed and by −41 meV when stretched, so dE/d ln V is −2.19 eV and dE/dP is 61.3 meV per GPa.", "The least direct gap changes by +40 meV when squeezed and by −41 meV when stretched, so its dE/d ln V is −2.02 eV and its dE/dP is 56.4 meV per GPa.", "To allow for noise, this repeat takes a kink 1.5 times as large as a first run would. It may leave a strained cell's shape less fully relaxed, and doesn't refine its search for the band edges."], "run_times": {"this_calculation": ["The learned potential PET-OMat, finite-difference Hessian to precondition DFT's relaxation, 4 runs (11 atoms): 14 to 16 s each on 4 vCPUs (AMD EPYC), summing to 59 s."]}}], "notes_on_the_results": {"notes": ["With 2% less and more volume (steps of 0.02 in ln V), and the shape and atoms relaxed, the pressure changes by +0.82 and −0.59 GPa, which is a bulk modulus of 35.1 GPa. Each 1% of volume changes a by 0.97%, b by 0.53% and c by −0.45%, and the angles too.", "The r²SCAN gap changes by +48 meV when squeezed and by −40 meV when stretched, so dE/d ln V is −2.20 eV and dE/dP is 62.9 meV per GPa.", "The least direct gap changes by +40 meV when squeezed and by −41 meV when stretched, so its dE/d ln V is −2.02 eV and its dE/dP is 57.7 meV per GPa.", "The remaining notes are on the crystal's structure and ground state.", "The crystal's relaxation moved far from the starting structure."]}, "run_times": {"this_property": ["Our DFT code, r²SCAN relaxation in a fixed cell, 9 runs (11 atoms, 288 k-points): from 14 s (1 step) to 28 s (5 steps) on 16 vCPUs (AMD EPYC), summing to 3.2 min.", "Our DFT code, r²SCAN single point with band energies, 3 runs (11 atoms, 75 k-points, bands at 47 k-points): 16 to 17 s each on 4 vCPUs (AMD EPYC), summing to 49 s.", "Together these used 55 vCPU-minutes."]}}